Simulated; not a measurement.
{"formula": "Pd3CuAl4", "space_group": "P4/mmm", "property": "electric field gradients and quadrupole couplings", "method": {"name": "r²SCAN", "program": "our DFT code", "known_error": "In our tests on 74 crystals, 83 quadrupole couplings of various elements lay typically 10% from the measured ones, and within 25% four times in five, though small ones can be far off."}, "notes": ["The gradients are for atoms at rest. Vzz is the tensor's principal value of largest size. A coupling is the size of eQVzz/h, for the isotope's tabulated quadrupole moment Q (Stone, IAEA, INDC(NDS)-0833, 2021). A site's number counts its element's sites in the structure's order."], "caution": "Some of these results are doubtful; see the notes after them.", "structure": {"cell": {"a": 3.034, "c": 12.077}, "sites": [["Pd", "1a", 0, 0, 0], ["Pd", "2g", 0, 0, 0.2568], ["Cu", "1b", 0, 0, 0.5], ["Al", "2h", 0.5, 0.5, 0.1269], ["Al", "2h", 0.5, 0.5, 0.38]], "relaxed_in": "r²SCAN", "starting_structure": "a calculated one from the Alexandria database"}, "values": {"sites": {"Pd1": {"Vzz_1e21_V_per_m2": 0.93, "asymmetry": 0.0, "isotope": "105Pd", "quadrupole_coupling_size_MHz": 14.8, "highest_NQR_line_MHz": 4.45}, "Pd2": {"Vzz_1e21_V_per_m2": 0.77, "asymmetry": 0.0, "isotope": "105Pd", "quadrupole_coupling_size_MHz": 12.3, "highest_NQR_line_MHz": 3.68}, "Cu": {"Vzz_1e21_V_per_m2": -1.74, "asymmetry": 0.0, "Vzz_axis": "along c", "isotope": "63Cu", "quadrupole_coupling_size_MHz": 9.25, "highest_NQR_line_MHz": 4.63}, "Al1": {"Vzz_1e21_V_per_m2": 0.05, "asymmetry": 0.0, "isotope": "27Al", "quadrupole_coupling_size_MHz": 0.182, "highest_NQR_line_MHz": 0.055}, "Al2": {"Vzz_1e21_V_per_m2": -0.2, "asymmetry": 0.0, "isotope": "27Al", "quadrupole_coupling_size_MHz": 0.7, "highest_NQR_line_MHz": 0.21}}}, "ground_state": {"method": "r²SCAN", "program": "our DFT code", "energy_above_hull_meV_per_atom": 27, "magnetic_order": "none"}, "notes_on_the_results": {"notes": ["By Löwdin's projections, Cu's d orbitals hold 9.72 electrons, and dxy + dx²−y² − (dxz + dyz)/2 − dz² is −0.02, with z along the axis of Vzz. These counts move charge from anions to cations, so they compare only between sites with like neighbours, and to about 0.03 electron. A positive imbalance makes Vzz more positive, but uneven p orbitals, which aren't counted, often outweigh it.", "The gradient at Pd1 and Pd2 is what is left of large parts that cancel. In our repeats of gradients over 0.3 × 10²¹ V/m² that passed our other checks, our DFT code's and VASP's sizes differed by over a quarter at 3 of 36 sites of Pd and 12 of 55 of Pt.", "At Pd1, Pd2, Al1 and Al2, a coarser mesh of k-points may change the gradient by up to a quarter, or by 0.04 × 10²¹ V/m² where it is small.", "The remaining notes are on the crystal's structure and ground state.", "Another structure of this formula, one built by analogy with a form of Pd₃PtAl₄, in space group R3, lies 27 meV per atom below the crystal."]}, "run_times": {"this_property": ["Our DFT code, r²SCAN single point with electric field gradients (8 atoms, 3,610 k-points): 10 s on 16 vCPUs (AMD EPYC).", "Our DFT code, r²SCAN single point with electric field gradients (8 atoms, 1,734 k-points): 21 s on 4 vCPUs (AMD EPYC).", "Our DFT code, r²SCAN single point (8 atoms, 768 k-points): 15 s on 4 vCPUs (AMD EPYC).", "Together these used 5.1 vCPU-minutes."]}}